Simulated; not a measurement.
{"formula": "RuAs3", "space_group": "P-1", "property": "band gap under pressure", "method": {"name": "r²SCAN, from cells of slightly less and more volume with the shape and atoms relaxed, at 0 K", "program": "dft", "known_error": "In our tests of r²SCAN on nine mostly stiff crystals without moments, the gap's dE/d ln V was on average 1.0 eV from the measured one and its dE/dP 7 meV per GPa, though a soft crystal's error per GPa can be many times that."}, "values": {"gap_slope_with_pressure_meV_per_GPa": 18.1, "gap_slope_with_log_volume_eV": -2.32, "least_direct_gap_slope_with_log_volume_eV": -2.85, "hydrostatic_bulk_modulus_GPa": 128}, "structure": {"cell": {"a": 6.222, "b": 6.33, "c": 8.641, "alpha": 111.36, "beta": 97.19, "gamma": 106.86}, "sites": [["Ru", "2i", 0.2214, 0.088, 0.4585], ["Ru", "2i", 0.2784, 0.8077, 0.8712], ["As", "2i", 0.1463, 0.3673, 0.154], ["As", "2i", 0.175, 0.0609, 0.7266], ["As", "2i", 0.1888, 0.5029, 0.5658], ["As", "2i", 0.3029, 0.4811, 0.9427], ["As", "2i", 0.3312, 0.0847, 0.1795], ["As", "2i", 0.3526, 0.739, 0.4153]], "relaxed_in": "r²SCAN", "starting_structure": "a guess, made by putting other elements into another crystal's structure, and relaxing or resizing it with learned potentials"}, "ground_state": {"method": "r²SCAN", "program": "dft", "energy_above_hull_meV_per_atom": 27, "band_gap_eV": 0.73, "magnetic_order": "none"}, "notes_on_the_results": {"notes": ["With 2% less and more volume (steps of 0.02 in ln V), and the shape and atoms relaxed, the pressure changes by +2.70 and −2.44 GPa, which is a bulk modulus of 128 GPa. Each 1% of volume changes a by 0.35%, b by 0.31% and c by 0.32%, and the angles too.", "The r²SCAN gap changes by +47 meV when squeezed and by −46 meV when stretched, so dE/d ln V is −2.32 eV and dE/dP is 18.1 meV per GPa.", "The least direct gap changes by +57 meV when squeezed and by −57 meV when stretched, so its dE/d ln V is −2.85 eV and its dE/dP is 22.2 meV per GPa.", "The remaining notes are on the crystal's structure and ground state.", "At its size, the gap in r²SCAN is typically 20 to 40% too narrow, by our tests, and can be under half the real one."]}, "run_times": {"this_property": ["r²SCAN relaxation in a fixed cell, 9 runs (16 atoms, 144 k-points): from 29 s (3 steps) to 78 s (5 steps) on 16 vCPUs (Intel Xeon), summing to 8.1 min.", "r²SCAN single point with band energies, 3 runs (16 atoms, bands at 97 k-points): from 16 s to 32 s (both of those: 100 k-points) on 16 vCPUs (Intel Xeon), summing to 70 s.", "Together these used 2.5 vCPU-hours."]}}